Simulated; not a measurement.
{"formula": "Al2SbAs", "space_group": "P-4m2", "property": "core-level shift in X-ray photoemission", "of": {"line": "Sb 3d", "reference": "antimony, in space group 166"}, "method": {"name": "r²SCAN without spin–orbit coupling, with a core electron taken out of one atom in a supercell of 32 atoms, and the valence electrons relaxed (ΔSCF). Our own script subtracts the reference crystal's result", "program": "VASP 6.6.1, with our DFT code and pydefect 0.10.1 for a charged supercell's images", "known_error": "In our tests on 31 lines of mostly covalent crystals with a gap and no oxygen or halogen, it missed the measured shifts by 0.3 eV on average, usually too high, and by about 0.9 in diamond, AlN and ZnS, while in ionic oxides most shifts were about 1 eV too high."}, "notes": ["The hole leaves the supercell charged. The screening part includes a correction of +0.24 eV for its periodic images, with the electrons' permittivity of 9.3 to 9.5 that our DFT code gives in r²SCAN.", "Counted from the valence band's top, as the known error's measurements of such crystals are too, a shift tells as much of that top as of the atom's charge. Counted from the Fermi level, as most spectra are, the line would lie higher by up to that top's real distance from the conduction band. The top is r²SCAN's, whose error differs between kinds of state, so a small shift between two crystals with unlike tops may be the functional's.", "If the valence band's top is mainly of the p states of Sb, spin–orbit coupling would raise it, and the shift with it, by tenths of an eV.", "A positive shift is a higher binding energy than the reference's. The initial-state part is from the level's depth in the ground state, and the screening part is positive where the hole is screened less well than in the reference. Satellites, vibrations and surfaces are left out.", "The level's depth is from the crystal's own cell, and the screening part from two runs of the supercell with the same settings, with the hole and without. There the hole's atom is a species of its own, and the others may have softer PAW files.", "The reference was calculated at its measured structure.", "The remaining notes are on the crystal's structure and ground state.", "Without spin–orbit coupling, a narrow gap in r²SCAN+rVV10 of a compound of Sb, Te, Hg or Tl can be too wide as well as too narrow.", "With spin–orbit coupling a gap in r²SCAN+rVV10 is usually too narrow, so it needn't be nearer the real one than the gap without."], "structure": {"cell": {"a": 4.177, "c": 5.92}, "sites": [["Al", "2g", 0, 0.5, 0.2692], ["Sb", "1a", 0, 0, 0], ["As", "1c", 0.5, 0.5, 0.5]], "relaxed_in": "r²SCAN+rVV10", "starting_structure": "an ordered model of a disordered alloy, made by putting other elements into a structure from the Materials Project or the Crystallography Open Database and relaxing it with the learned potential PET-OMat"}, "values": {"binding_energy_from_the_valence_band_top_eV": 527.17, "binding_energy_shift_eV": -1.03, "initial_state_part_eV": -1.65, "screening_part_eV": 0.62, "counted_from": "the valence band's top", "reference_counted_from": "the Fermi level"}, "ground_state": {"method": "r²SCAN+rVV10", "program": "our DFT code", "energy_above_hull_meV_per_atom": 37, "magnetic_order": "none"}, "run_times": {"this_property": ["Our DFT code, r²SCAN DFPT permittivity and Born charges with their ground state (4 atoms, 294 k-points, 2,025-point k-mesh for the density and further k-points of its own for the field's response): 77 s on 4 vCPUs (AMD EPYC).", "pydefect, image-charge correction: 3 s on 4 vCPUs (AMD EPYC).", "Its runs, timed or not, include those on its reference."]}}